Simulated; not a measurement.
{"formula": "BaPtV2O8", "space_group": "C2/m", "property": "electronic permittivity and Born charges", "method": {"name": "HSE06 perturbation theory, with the ions held, on the structure from r²SCAN", "program": "dft", "known_error": "In our tests of HSE06 on 19 crystals without moments, the electronic permittivity was typically 2% from the measured one, and at worst 35% too low."}, "notes": ["The indices and the reflectance, at normal incidence, hold well below the gap and above the vibrations, and the polarisability is by Clausius and Mossotti's relation. A single permittivity is a mean over directions, and the single index and the reflectance follow from the mean electronic permittivity. The principal indices are listed lowest first, and the birefringence is their spread.", "Tensors have x along a and y in the plane of a and b, and a Born tensor is that of the atom at its site's listed position, with a row for each direction of the field. An element's sites are numbered in the structure's order.", "The structure's stability wasn't tested in HSE06.", "The values leave out spin–orbit coupling.", "The remaining notes are on the crystal's structure and ground state.", "In our tests on thirteen oxides of pentavalent V, the gap in r²SCAN was from 13% narrower than the measured one to 30% wider, and more often wider."], "structure": {"cell": {"a": 8.523, "b": 5.591, "c": 7.656, "beta": 94.34}, "sites": [["Ba", "2a", 0, 0, 0], ["Pt", "2c", 0, 0, 0.5], ["V", "4i", 0.3744, 0, 0.702], ["O", "4i", 0.2293, 0, 0.5388], ["O", "4i", 0.3129, 0, 0.902], ["O", "8j", 0.009, 0.2422, 0.3107]], "relaxed_in": "r²SCAN", "starting_structure": "a calculated one, made by putting other elements into a structure from the Materials Project or the Crystallography Open Database and relaxing it with the learned potential PET-OMat"}, "values": {"electronic_permittivity": 4.16, "refractive_index": 2.04, "principal_refractive_indices": [1.941, 2.05, 2.125], "birefringence": 0.184, "reflectance_below_the_gap": 0.117, "electronic_polarisability_Å3_per_formula_unit": 22.3, "electronic_permittivity_tensor": [[4.2, 0, 0.02], [0, 4.51, 0], [0.02, 0, 3.77]], "born_charges_e": [{"site": "Ba", "mean": 2.91, "tensor": [[2.36, 0, 0.22], [0, 2.5, 0], [-0.47, 0, 3.86]]}, {"site": "Pt", "mean": 3.4, "tensor": [[3.51, 0, -1.09], [0, 4.08, 0], [0.41, 0, 2.62]]}, {"site": "V", "mean": 4.4, "tensor": [[4.27, 0, 0.97], [0, 5.26, 0], [-0.45, 0, 3.68]]}, {"site": "O1", "mean": -1.65, "tensor": [[-3.16, 0, -1.98], [0, -0.43, 0], [-1.29, 0, -1.34]]}, {"site": "O2", "mean": -1.74, "tensor": [[-1.24, 0, 0.52], [0, -0.94, 0], [1.1, 0, -3.04]]}, {"site": "O3", "mean": -2.08, "tensor": [[-1.4, -1.61, 0.46], [-1.59, -3.59, 0.72], [0.34, 0.67, -1.26]]}]}, "ground_state": {"method": "r²SCAN", "program": "dft", "energy_above_hull_meV_per_atom": 0, "magnetic_order": "none"}, "run_times": {"this_property": ["HSE06 single point (12 atoms, 30 k-points): 12 s on 16 vCPUs (AMD EPYC).", "HSE06 DFPT permittivity and Born charges with their ground state (12 atoms, 30 k-points, further k-points of its own for the field's response): 49 s on 16 vCPUs (AMD EPYC).", "Together these used 16 vCPU-minutes."]}}